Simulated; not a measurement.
{"formula": "YTaPd6", "space_group": "P4/mmm", "property": "plasma frequency and Fermi velocity", "method": {"name": "r²SCAN", "program": "The DFT code and BoltzTraP2 26.3.1", "known_error": "In our tests on 28 metals, its plasma frequencies missed the measured ones by 13% in the median and were mostly too high, most of all in the magnets Fe and FeSn, at 1.7 and 2.6 times the measured."}, "notes": ["BoltzTraP2 interpolated the bands from 369 irreducible k-points. The sums over the Fermi surface are at 300 K, without spin–orbit coupling. The plasma frequency is Drude's, unscreened. All electrons are taken to have one mean free path λ, which isn't calculated. Correlations that make electrons heavier are left out."], "structure": {"cell": {"a": 4.007, "c": 8.039}, "sites": [["Y", "1a", 0, 0, 0], ["Ta", "1b", 0, 0, 0.5], ["Pd", "1c", 0.5, 0.5, 0], ["Pd", "1d", 0.5, 0.5, 0.5], ["Pd", "4i", 0, 0.5, 0.2664]], "relaxed_in": "r²SCAN", "starting_structure": "a calculated one from the Alexandria database"}, "values": {"plasma_frequency_eV": 2.17, "rms_fermi_velocity_1e5_m_per_s": 2.93, "resistivity_times_mean_free_path_1e-16_ohm_m2": 41.6, "lowest_plasma_frequency_eV": 1.97, "highest_plasma_frequency_eV": 2.26, "resistivity_times_mean_free_path_along_best_axis_1e-16_ohm_m2": 35.1, "resistivity_times_mean_free_path_along_worst_axis_1e-16_ohm_m2": 65.5}, "ground_state": {"method": "r²SCAN", "program": "dft", "energy_above_hull_meV_per_atom": 18, "magnetic_order": "none"}, "notes_on_the_results": {"notes": ["The plasma frequency is 2.26 eV in the ab plane and 1.97 along c, with a root mean square of 2.17. On their own k-mesh, these sums have 0.34 states per eV and atom at the Fermi level.", "The resistivity times λ is 35.1 × 10⁻¹⁶ Ω m² in the ab plane and 65.5 along c, with a harmonic mean of 41.6."]}, "run_times": {"this_property": ["r²SCAN single point with band energies, 2 runs (8 atoms, 384 k-points): 10 s (bands at 160 k-points) and 13 s (bands at 65 k-points) on 4 vCPUs (AMD EPYC).", "r²SCAN single point with band energies, 3 runs (8 atoms, 384 k-points): from 9 s (bands at 369 k-points) to 18 s (bands at 320 k-points) on 16 vCPUs (AMD EPYC), summing to 41 s.", "BoltzTraP2, band interpolation and Boltzmann transport, 3 runs (8 atoms, 5 bands): from 6 s (65 irreducible k-points) to 9 s (369 irreducible k-points) on 4 vCPUs (AMD EPYC), summing to 21 s.", "Together these used 14 vCPU-minutes."]}}